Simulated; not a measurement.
{"formula": "CsSrGaSe3", "space_group": "Cmcm", "property": "orbital make-up of the electronic states", "method": {"name": "r²SCAN+rVV10, with Löwdin's projections of the states", "program": "our DFT code", "known_error": "In our tests on 61 crystals, our DFT code and VASP agreed within 0.05 eV on a centre and 1 point on a share nine times in ten, but another choice of orbitals often changes a share by 10 to 60% of itself, and typically moves a centre by 0.1 eV, or by 0.3 for an early metal's d and 0.7 for a metal's p."}, "notes": ["Our DFT code projects the states on free atoms' orbitals, made orthogonal by Löwdin's method, and our own script averages over energy, so counts and shares are approximate.", "A shell's centre is the mean energy of the middle 80% of its filled states, over all its element's atoms, and its marks are the means around their 10% and 90% points. Its count includes its share of the bonds, so a formally empty shell has one too.", "Energies are from the valence-band top, and states are counted down to −17 eV. A shell may have gaps between its marks, so its centre is a mean and needn't be a level. Weight in a distant band can pull a mark far out, and the centre too.", "The shares of the highest filled and the lowest empty state are means over any states that are degenerate with them. Those within 0.3 eV can differ, since a flatter band nearby can outweigh that state.", "The rest of the states lies in shells that aren't named, such as most elements' outer s, or in no orbital, as between the atoms. Most metals' empty p shells aren't projected on, so their neighbours' counts and shares take in part of that weight.", "The empty d shell of Sr is projected on for the shares, and not for the counts.", "The empty d shell of Cs isn't projected on, so the other atoms' shares take in part of that weight.", "The d shell of Sr is wide enough to take in part of the neighbours' states, so its weight in the filled states can be too high.", "These states are calculated without spin–orbit coupling, which would split Cs 5p and Se 4p.", "The remaining notes are on the crystal's structure and ground state.", "The gap in r²SCAN+rVV10 is typically 20 to 30% too narrow, by our tests."], "structure": {"cell": {"a": 4.232, "b": 15.849, "c": 11.868}, "sites": [["Cs", "4c", 0, 0.2661, 0.25], ["Sr", "4a", 0, 0, 0], ["Ga", "4c", 0, 0.551, 0.25], ["Se", "4c", 0, 0.9542, 0.25], ["Se", "8f", 0, 0.3725, 0.5798]], "relaxed_in": "r²SCAN+rVV10", "starting_structure": "a calculated one from the Open Quantum Materials Database"}, "values": {"filled_shells": {"Cs 5p": {"electrons_per_atom": 6.0, "centre_eV": -7.93, "lower_mark_eV": -8.2, "upper_mark_eV": -7.8}, "Ga 4s": {"electrons_per_atom": 1.1, "centre_eV": -6.63, "lower_mark_eV": -12.5, "upper_mark_eV": -5.1}, "Ga 4p": {"electrons_per_atom": 1.8, "centre_eV": null, "lower_mark_eV": null, "upper_mark_eV": -2.0}, "Se 4p": {"electrons_per_atom": 4.9, "centre_eV": -1.53, "lower_mark_eV": -3.8, "upper_mark_eV": -0.5}}, "shares_within_0.3_eV_of_the_valence_band_top_percent": {"Se 4p": 96, "Sr 4d": 1, "Ga 4p": 1, "the rest": 2}, "shares_within_0.3_eV_of_the_conduction_band_bottom_percent": {"Ga 4s": 28, "Se 4p": 25, "Ga 4p": 17, "Sr 4d": 6, "the rest": 24}, "shares_of_the_highest_filled_state_percent": {"Se 4p": 98, "the rest": 2}, "shares_of_the_lowest_empty_state_percent": {"Ga 4s": 28, "Se 4p": 20, "Ga 4p": 14, "Sr 4d": 7, "the rest": 32}}, "ground_state": {"method": "r²SCAN+rVV10", "program": "our DFT code", "energy_above_hull_meV_per_atom": 71, "magnetic_order": "none"}, "notes_on_the_results": {"notes": ["Part of Ga 4p lies far down, among the s bands, which pull its lower mark down to −12.0 eV, and can pull its centre too, which comes out at −5.05 eV, so neither is given as a value.", "The highest energy at which Cs 5p holds most of the states is −7.65 eV, and the next band begins 1.65 eV above that."]}, "run_times": {"this_property": ["Our DFT code, r²SCAN+rVV10 single point with density of states, 2 runs (12 atoms, 108 k-points, 980-point k-mesh for the density of states): 49 to 84 s each on 16 vCPUs (Intel Xeon).", "Of these, the runs added for the analysis of the shells (methods run: r²SCAN+rVV10) used 13 vCPU-minutes.", "Of these, the runs added for the analysis of the band edges (methods run: r²SCAN+rVV10) used 22 vCPU-minutes.", "A calculation may also rest on runs that weren't added for it."]}}